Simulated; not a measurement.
{"formula": "Hf3TiC2As2", "space_group": "P3m1", "property": "relaxed structure and formation energy", "method": {"name": "r²SCAN", "program": "dft", "known_error": "On compounds other than oxides and halides in our tests, it missed measured formation enthalpies by 0.06 eV per atom and volumes by 1.6% on average. Its competing phases and elements may have used any of our builds. Put on one zero, their energies agreed within 0.13 meV per atom in nine of ten, but about one magnetic run in fifty ended in another state."}, "notes": ["A learned potential took the relaxation's first steps, and DFT finished it. No distortion of lower symmetry was looked for, except any that an order of spins or orbitals brings, so the crystal may be unstable against one.", "The values with spin–orbit coupling rest on a further run, with no atom moved. All the others leave it out.", "The hull is built from a list of measured and predicted phases of these elements, in the same method. Most of those were relaxed by a learned potential and then loosely by DFT, which in a few left the potential's cell as it was.", "In our tests the cohesive energies of 22 transition metals missed by 0.4 eV per atom on average, and a compound carries its elements' errors in proportion.", "The states at the Fermi level are averaged over about 0.1 eV.", "A label such as Hf1 counts that element's sites, in the structure's order.", "Our list of phases has no other structure of this formula, so none was compared."], "values": {"formation_energy_eV_per_atom": -1.061, "energy_above_hull_meV_per_atom": 39, "cohesive_energy_eV_per_atom": 6.65, "band_gap_eV": 0.0, "states_at_fermi_level_per_eV_per_atom": 0.53, "unenhanced_sommerfeld_coefficient_mJ_per_K2_per_mol_of_atoms": 1.25, "density_g_per_cm3": 10.32, "volume_Å3_per_atom": 15.23, "magnetic_order": "none", "formation_energy_with_spin_orbit_eV_per_atom": -1.061, "band_gap_with_spin_orbit_eV": 0.0, "states_at_fermi_level_with_spin_orbit_per_eV_per_atom": 0.53, "dimensions_of_bonding": 3, "is_polar": true, "nearest_neighbours_Å": {"Ti–C": 2.27, "Hf–C": 2.31, "Ti–As": 2.6, "Hf–As": 2.71}, "neighbours": {"Hf1": "3 C at 2.31 Å, 3 As at 2.71 Å, 3 Ti at 3.07 Å and 7 Hf (6 at 3.40 and 1 at 3.74 Å) [HfC₃As₃ octahedron, angles 78 to 95°]", "Hf2": "3 C at 2.32 Å, 3 As at 2.71 Å and 10 Hf (3 at 3.17, 6 at 3.40 and 1 at 3.74 Å) [HfC₃As₃ octahedron, angles 78 to 94°]", "Hf3": "3 C at 2.33 Å, 3 As at 2.72 Å, 9 Hf (3 at 3.17 and 6 at 3.40 Å) and 1 Ti at 3.58 Å [HfC₃As₃ octahedron, angles 77 to 94°]", "Ti": "3 C at 2.27 Å, 3 As at 2.60 Å, 4 Hf (3 at 3.07 and 1 at 3.58 Å) and 6 Ti at 3.40 Å [TiC₃As₃ octahedron, angles 82 to 97°]", "C1": "6 Hf (3 at 2.32 and 3 at 2.33 Å)", "C2": "3 Ti at 2.27 Å and 3 Hf at 2.31 Å", "As1": "3 Ti at 2.60 Å and 3 Hf at 2.72 Å", "As2": "6 Hf at 2.71 Å"}, "lowest_mixture_of_other_formulas": [{"formula": "Hf3C2As", "space_group": "P6_3/mmc", "share_of_atoms": 0.75, "formation_energy_eV_per_atom": -1.114, "structure_is_from": "OQMD"}, {"formula": "TiAs", "space_group": "P6_3/mmc", "share_of_atoms": 0.25, "formation_energy_eV_per_atom": -1.06, "structure_is_from": "the Materials Project"}], "energy_above_that_mixture_meV_per_atom": 39}, "structure": {"cell": {"a": 3.401, "c": 12.158}, "sites": [["Hf", "1a", 0, 0, 0], ["Hf", "1a", 0, 0, 0.3072], ["Hf", "1b", "1/3", "2/3", 0.5118], ["Ti", "1b", "1/3", "2/3", 0.8064], ["C", "1c", "2/3", "1/3", 0.4094], ["C", "1c", "2/3", "1/3", 0.9006], ["As", "1a", 0, 0, 0.6667], ["As", "1b", "1/3", "2/3", 0.1538]], "relaxed_in": "r²SCAN", "before_relaxation": {"source": "a calculated one from the Open Quantum Materials Database", "space_group": "P3m1", "cell": {"a": 3.378, "c": 12.372}, "sites": [["Hf", "1a", 0, 0, 0], ["Hf", "1a", 0, 0, 0.3114], ["Hf", "1b", "1/3", "2/3", 0.5127], ["Ti", "1b", "1/3", "2/3", 0.8108], ["C", "1c", "2/3", "1/3", 0.4117], ["C", "1c", "2/3", "1/3", 0.9017], ["As", "1a", 0, 0, 0.6695], ["As", "1b", "1/3", "2/3", 0.1556]]}}, "notes_on_the_results": {"notes": ["Through its 3 C and 3 As, Hf1 shares a face with 1 Hf, edges with 6 Hf and 3 Ti, and corners with 6 Hf (Hf–As–Hf 138°) and 3 Ti. Through its 3 C and 3 As, Hf2 shares a face with 1 Hf, edges with 9 Hf, and corners with 9 Hf (Hf–C/As–Hf 138 to 180°). Through its 3 C and 3 As, Hf3 shares a face with 1 Ti, edges with 9 Hf, and corners with 3 Hf (Hf–C–Hf 180°) and 6 Ti. Through its 3 C and 3 As, Ti shares a face with 1 Hf, edges with 3 Hf and 6 Ti, and corners with 9 Hf.", "The formation energy is relative to hcp Hf, ω-Ti (lower in r²SCAN than its usual form), graphite and black As (not its usual form).", "No lower state came from starting with parallel or opposed spins."]}, "run_times": {"relaxation_and_ground_state": ["The learned potential PET-MAD, first guess at the structure, which DFT may not use (8 atoms): 12 s on 4 vCPUs (Intel Xeon).", "r²SCAN single point, 7 runs (8 atoms): from 11 s (300 k-points, light settings) to 25 s (900 k-points) on 4 vCPUs (AMD EPYC), summing to 2.1 min.", "r²SCAN single point, 3 runs (16 atoms, spin-polarised, light settings): from 17 s to 30 s (both of those: 200 k-points) on 16 vCPUs (AMD EPYC), summing to 73 s.", "r²SCAN relaxation (8 atoms, 363 k-points, 6 steps): 25 s on 4 vCPUs (AMD EPYC).", "r²SCAN single point with band energies (8 atoms, 450 k-points, bands at 246 k-points): 20 s on 16 vCPUs (AMD EPYC).", "r²SCAN single point with density of states (8 atoms, 225 k-points, 1,800-point k-mesh for the density of states): 22 s on 4 vCPUs (AMD EPYC).", "r²SCAN+SOC single point with density of states (8 atoms, 225 k-points, 1,800-point k-mesh for the density of states): 27 s on 16 vCPUs (AMD EPYC).", "Together these used 45 vCPU-minutes."]}}